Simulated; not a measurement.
{"formula": "Cr2SnTeO8", "space_group": "Cmmm", "property": "surface energy and band edges", "of": {"face": "(1 1 2)", "termination": "4 O, with Cr2SnTe at 0.78 Å beneath it as cut"}, "method": {"name": "r²SCAN+U (U = 1 eV on Cr) on a slab, with HSE06 for the band edges that are marked so", "program": "dft", "known_error": "Magnets with a gap are untested, and on ten faces of other crystals ionisation energies were on average 0.8 eV too low in r²SCAN and 0.4 eV off in HSE06, and up to 1.7 and 1.1 too low. No slab in those tests had a U."}, "notes": ["The slab was started in the crystal's magnetic order, and no other was tried at the face.", "The band edges are the crystal's own, and leave out the face's states in the gap.", "The moments are sizes, for each element's outermost atoms, however deep those lie. Each is within a sphere whose radius is about 0.4 of its atom's shortest bond, so a change in that bond at the face changes the value by that alone.", "The cut breaks 7.9 Cr–O (1.96 to 2.02 Å), 3.9 Sn–O (2.08 Å) and 3.9 Te–O (1.94 Å) bonds per nm², for the two new faces together.", "With a U, the d or f electrons at a face may have several states, and no other was sought.", "The slab is bare and stoichiometric. A learned potential (PET-OMat) chose its cut and starting positions, from which r²SCAN+U relaxed it, with its middle held. A reconstruction may have been missed.", "The values leave out spin–orbit coupling.", "The remaining notes are on the crystal's structure and ground state.", "In our tests on oxides, the gap in r²SCAN with a U missed measured ones by 0.5 eV on average, and was about as often too wide as too narrow.", "r²SCAN+U can choose the wrong magnetic order, or give one to a crystal that really has none."], "values": {"surface_energy_J_per_m2": 1.77, "ionisation_energy_eV": 6.79, "electron_affinity_eV": 5.36, "ionisation_energy_hse06_eV": 7.74, "electron_affinity_hse06_eV": 4.99, "gap_at_face_eV": 0.79, "filled_surface_states_above_valence_top_eV": 0.47, "empty_surface_states_below_conduction_bottom_eV": 0.18, "tensile_surface_stress_averaged_over_directions_N_per_m": 1.6, "outer_atoms_move_out_from_slab_middle_A": {"O": -0.01}, "moment_within_spheres_of_topmost_atoms_μB": {"Cr": 2.27}, "their_moment_within_spheres_in_the_crystal_μB": {"Cr": 2.42}}, "structure": {"cell": {"a": 6.409, "b": 6.563, "c": 6.199}, "sites": [["Cr", "4k", 0, 0, 0.2492], ["Sn", "2b", 0.5, 0, 0], ["Te", "2c", 0.5, 0, 0.5], ["O", "4g", 0.1885, 0, 0], ["O", "4h", 0.2008, 0, 0.5], ["O", "8n", 0, 0.3051, 0.2651]], "relaxed_in": "r²SCAN+U (U = 1 eV on Cr)", "starting_structure": "a calculated one from the Alexandria database", "slab": {"atoms": 144, "thickness_A": 15.4, "surface_cell": {"a": 9.17, "b": 11.9, "gamma": 68.5}}}, "ground_state": {"method": "r²SCAN+U", "program": "dft", "energy_above_hull_meV_per_atom": 44, "magnetic_order": "antiferromagnetic"}, "run_times": {"this_property": ["The learned potential PET-OMat, first guess at the structure, which DFT may not use (24 atoms): 13 s on 4 vCPUs (AMD EPYC).", "The learned potential PET-OMat, screening and relaxations of candidate slabs, 6 runs: from 10 s (at most 96 atoms) to 4.3 min (at most 200 atoms, 5 faces) on 16 vCPUs, summing to 15 min.", "r²SCAN+U relaxation in a fixed cell, 6 runs (spin-polarised, cell with vacuum): from 60 s (96 atoms, 4 k-points, 5 steps) to 5.4 min (144 atoms, 6 k-points, 5 steps) on 16 vCPUs, summing to 16 min.", "r²SCAN+U single point, 15 runs (spin-polarised): from 12 s (24 atoms, 72 k-points) to 7.6 min (24 atoms, 960 k-points) on 16 vCPUs, summing to 35 min.", "r²SCAN+U single point (192 atoms, 30 k-points, spin-polarised, cell with vacuum): 8.4 min on 32 vCPUs (AMD EPYC).", "r²SCAN+U single point with band energies, 3 runs (144 atoms, spin-polarised, cell with vacuum): from 5.6 min (9 k-points, bands at 13 k-points) to 11 min (16 k-points, bands at 10 k-points) on 16 vCPUs (Intel Xeon), summing to 26 min.", "r²SCAN+U single point with band energies (24 atoms, 30 k-points, bands at 1 k-point, spin-polarised): 11 s on 4 vCPUs (AMD EPYC).", "HSE06 single point with band energies (24 atoms, 30 k-points, bands at 2 k-points, spin-polarised): 59 s on 16 vCPUs (Intel Xeon).", "HSE06 single point, 3 runs (96 atoms, 4 k-points, spin-polarised, cell with vacuum): 8.4 to 9.2 min each on 16 vCPUs (Intel Xeon), summing to 27 min.", "Together these used 36 vCPU-hours.", "These runs were for 4 cuts of its faces together."]}}